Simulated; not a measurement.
{"formula": "Y3Pd13B2", "space_group": "P6/mmm", "property": "optical response and colour of a metal", "method": {"name": "r²SCAN", "program": "dft", "known_error": "In our tests on 21 metals, its reflectance near 633 nm missed the measured one by 4 percentage points in the median, but by 19 to 28 in copper, TiN and AuAl₂, and in an earlier test by 38 in VN."}, "notes": ["The spectrum is that of independent particles, without local fields or spin–orbit coupling. The free electrons' damping isn't calculated, but taken as 0.1 eV. The transitions between bands are smeared by 0.1 eV, and their lifetimes, which would smooth peaks and dips, are left out.", "A reflectance is a flat surface's at normal incidence, and the colour is that of its mirror reflection in daylight. They and ε are means over polarisations. The film is free-standing and has that mean ε, and the sunlight is AM1.5G. The sphere is far smaller than the wavelength, and a value for a range is a mean over photon energy.", "The lowest plasmon is taken as the first energy at which ε₁ rises through zero with an ε₂ under 2, or under 5 if that zero is sharp."], "values": {"unscreened_plasma_energy_of_free_electrons_eV": 3.89, "least_unscreened_plasma_energy_over_polarisations_eV": 3.68, "polarisation_of_plasmon_and_onset": "along c", "lowest_plasmon_eV": null, "interband_onset_eV": null, "reflectance_percent": {"450 nm": 55, "550 nm": 56, "633 nm": 60, "650 nm": 61}, "permittivity_at_633_nm": {"ε1": -6.2, "ε2": 19}, "interband_ε2": {"0.5 eV": 66, "0.75 eV": 47, "1 eV": 42, "1.25 eV": 36, "1.5 eV": 27, "2 eV": 18, "3 eV": 13, "5 eV": 6.0}, "plasmonic_quality_−ε1/ε2_at_633_nm": 0.33, "colour_CIELAB": {"L*": 80, "a*": 3, "b*": 2, "C*": 3}, "sunlight_absorbed_by_an_opaque_piece_percent": 38, "daylight_through_a_10_nm_film_percent": 27, "width_of_hyperbolic_range_eV": 0.0, "absorption_of_a_small_sphere_in_water_um2_per_um3": {"400 to 700 nm": 17, "700 to 1350 nm": 4.5}, "mean_interband_ε2_from_800_to_2500_nm": 42}, "structure": {"cell": {"a": 5.335, "c": 12.074}, "sites": [["Y", "1a", 0, 0, 0], ["Y", "2e", 0, 0, 0.3342], ["Pd", "3g", 0.5, 0, 0.5], ["Pd", "4h", "1/3", "2/3", 0.3144], ["Pd", "6i", 0.5, 0, 0.1239], ["B", "2c", "1/3", "2/3", 0]], "relaxed_in": "r²SCAN", "starting_structure": "a guess, made by putting other elements into a known structure and scaling its cell"}, "ground_state": {"method": "r²SCAN", "program": "dft", "energy_above_hull_meV_per_atom": 84, "magnetic_order": "none"}, "notes_on_the_results": {"notes": ["The free electrons' plasma energy is 3.89 eV (3.7 across c and 4.3 along c). The plasmon is given for light polarised along c, where the crystal conducts best. That polarisation's ε₁ first rises through zero at 7.48 eV, but with an ε₂ of 2.3 that is too damped to count as a plasmon. With such a loss a zero counts only if its width is under a fifth of its energy, and this one's width is 1.83 eV. That polarisation has no plasmon up to 24 eV.", "For light polarised along c, the ε₂ of the transitions between bands is already over 1 at 0.3 eV, the lowest energy that is looked at, so no onset is given.", "At 633 nm, by axis, ε is −2.3 + 19i across c and −14 + 18i along c. Depending on the polarisation, it reflects 55% across c and 70% along c, a contrast of 15 points.", "The absorption of a small sphere of it in water has no strong, clear peak between 0.5 and 5 eV, but rises to 85 μm² per μm³ by 5 eV. The sphere's plasmon needs ε₁ near −3.5 and a small ε₂.", "From 7.48 eV to 8 eV, the highest that is looked at, ε₁ is negative for one polarisation and positive for another, and that is the widest of several such stretches. But to count as hyperbolic it has to be larger in size than ε₂ in both, and no such range is 0.05 eV wide. Within that stretch it comes nearest at 7.68 eV, where ε is −0.41 + 2.4i across c and 0.44 + 2.5i along c."]}, "run_times": {"this_property": ["r²SCAN single point with independent-particle optics (18 atoms, 256 k-points, 308 bands, k·p interpolation between the k-points): 10 min on 4 vCPUs (Intel Xeon)."]}}